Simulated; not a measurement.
{"formula": "Li3U2PuS6", "space_group": "C2/m", "property": "plasma frequency and Fermi velocity", "method": {"name": "r²SCAN", "program": "The DFT code and BoltzTraP2 26.3.1", "known_error": "In our tests on 28 metals, its plasma frequencies missed the measured ones by 13% in the median and were mostly too high, most of all in the magnets Fe and FeSn, at 1.7 and 2.6 times the measured."}, "notes": ["BoltzTraP2 interpolated the bands from 4906 irreducible k-points. The sums over the Fermi surface are at 300 K, without spin–orbit coupling. The plasma frequency is Drude's, unscreened. All electrons are taken to have one mean free path λ, which isn't calculated. Correlations that make electrons heavier are left out.", "In reality an actinide's 5f bands are much changed by spin–orbit coupling and by correlation, which are left out, so these figures are only a rough guide wherever those bands reach the Fermi level.", "These are the figures of the magnetic order that is given, and can change much with that order.", "The remaining notes are on the crystal's structure and ground state.", "A partly filled 5f shell has several states in r²SCAN, and a calculation can end in one that is up to 0.1 eV per atom above the lowest, with another gap and another ranking of the magnetic orders.", "The ground state's moments on uranium and plutonium are the spins alone, without the orbital moments that spin–orbit coupling brings. The real moments on uranium and plutonium, and their order, may be quite different, or they may vanish.", "r²SCAN puts the filled 5f levels of uranium and plutonium too high and the empty ones too low, which can close a gap, and then makes its magnetic order unreliable.", "r²SCAN can give a metal moments that are too large, or that the real one lacks, and can choose the wrong order."], "caution": "Some of these results are doubtful; see the notes after them.", "values": {"plasma_frequency_eV": 1.04, "rms_fermi_velocity_1e5_m_per_s": 2.07, "resistivity_times_mean_free_path_1e-16_ohm_m2": 106, "lowest_plasma_frequency_eV": 0.62, "highest_plasma_frequency_eV": 1.44, "resistivity_times_mean_free_path_along_best_axis_1e-16_ohm_m2": 62.1, "resistivity_times_mean_free_path_along_worst_axis_1e-16_ohm_m2": 254, "spin_polarisation_of_current_percent": 100}, "structure": {"cell": {"a": 6.876, "b": 11.926, "c": 6.657, "beta": 110.02}, "sites": [["Li", "2a", 0, 0, 0], ["Li", "4g", 0, 0.3331, 0], ["U", "4h", 0, 0.1665, 0.5], ["Pu", "2d", 0, 0.5, 0.5], ["S", "4i", 0.2494, 0, 0.7576], ["S", "8j", 0.2465, 0.168, 0.2442]], "relaxed_in": "r²SCAN", "starting_structure": "a calculated one from the Alexandria database"}, "ground_state": {"method": "r²SCAN", "program": "dft", "energy_above_hull_meV_per_atom": 37, "magnetic_order": "ferromagnetic", "kind_of_order_is_decided_in_this_method": false}, "notes_on_the_results": {"notes": ["The plasma frequency is 1.44 eV along a, 0.89 along b and 0.62 normal to the ab plane, with a root mean square of 1.04.", "The resistivity times λ is 62.1 × 10⁻¹⁶ Ω m² at 2° from a, 122 along b and 254 at 2° from the normal to the ab plane, with a harmonic mean of 106.", "The mean plasma frequency is 1.04 eV for the majority spin and 0.00 eV for the minority spin, which add in squares. In these sums the two spins have 0.21 and 0.00 states per eV and atom. With one relaxation time, the current's spin polarisation is 100%, in favour of the majority spin.", "In this method it has few carriers, whose number rests on a slight overlap of the bands, so these figures are only rough.", "The remaining notes are on the crystal's structure and ground state.", "The magnetic order is undecided, since the lowest states are too close to rank with confidence."]}, "run_times": {"this_property": ["r²SCAN single point with band energies, 21 runs (12 atoms, 8×8×8 k-mesh, spin-polarised): from 3.8 min (bands at 249 k-points) to 8.1 min (bands at 545 k-points) on 16 vCPUs, summing to 1.7 h.", "BoltzTraP2, band interpolation and Boltzmann transport, 4 runs (12 atoms): from 3 s (10 bands, 94 irreducible k-points) to 17 s (10 bands, 1,910 irreducible k-points) on 4 vCPUs (AMD EPYC), summing to 29 s.", "BoltzTraP2, band interpolation and Boltzmann transport (12 atoms, 11 bands, 4,906 irreducible k-points): 56 s on 32 vCPUs (Intel Xeon).", "Together these used 28 vCPU-hours."]}}